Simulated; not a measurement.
{"formula": "InP", "crystal": "InP", "space_group": "F-43m", "property": "how much a point defect lowers the lattice thermal conductivity", "of": {"defect": "a vacancy on P's site", "site": "4c (0.25, 0.25, 0.25)", "charge": 3, "unpaired_electrons": 0, "masses_amu": {"P": 31.0}, "1e20_per_cm3_as_percent_of_the_atoms": 0.26}, "series": ["Defects on P's site in InP, at a charge of +3, as scatterers of heat", "A vacancy on P's site in InP, at each charge, as a scatterer of heat", "A vacancy on P's site in different crystals, at a charge of +3, as a scatterer of heat"], "method": {"programs": "VASP 6.6.1 for the forces, phono3py 4.13 for three-phonon scattering and the Boltzmann equation, FourPhonon 1.3 for four-phonon scattering, and our own scripts for the sum over the three lowest branches, isotope scattering (by Tamura's formula), relaxations, force constants and T-matrix", "steps": ["The defect was relaxed in r²SCAN from only 3 starting structures, which ended within 0.01 eV of each other, and the lowest was kept, so a lower structure may have been missed. Its charge and spin were chosen to give a closed shell, and we haven't checked that this charge is the stable one at any Fermi level.", "It was relaxed in r²SCAN in supercells of 64 and 216 sites, and from r²SCAN's structure in HSE06 and in PBEsol in 64, each at that method's own lattice constants, in a uniform background charge. Since one k-point can distort a defect in the small supercell, r²SCAN relaxed it there with 4 symmetric ones, and the force that one alone then leaves was taken out of the other two methods' relaxations. Its distances and stretching constants are given for the large supercell in r²SCAN, and for the small one in the other two.", "In each of those, force constants were calculated for the first neighbours of the vacant site, and for any far-moved or spin-bearing atoms and their neighbours, by moves of ±0.02 Å, with symmetry used for equivalent atoms. HSE06 and PBEsol take the change from the small supercell to the large one from r²SCAN. Further out, to about 12 Å, the change in the force constants comes from the defect's strain and the pure crystal's third-order constants.", "Each phonon's rate of scattering is the T-matrix's, which holds to all orders for one defect in an endless crystal (after Mingo and others, 2010). It's averaged over the defect's orientations, multiplied by the concentration, and added to the phonon's other rates. A rate that is given for a frequency is a weighted mean over the phonons within about 12% of it, each scaled to it as the fourth power (or within about 20% and as the square, for the pure crystal's). So near a sharp resonance it can be far from the rate at that very frequency. Mass and bonds interfere, so their separate parts don't add up to the whole. A resonance here is a frequency at which one scattering channel's phase shift rises through an odd multiple of π/2, where that channel scatters as strongly as it can. It may be sharp or very broad, and is counted only if the shift goes on by at least 0.1π before it falls back. The shifts are found with the crystal's spectrum smoothed over about 0.2% of its highest frequency, so a resonance that needs a sharper feature of that spectrum, such as a flat band's edge, isn't counted. In 200 tests on coarser grids of frequencies and wavevectors, 96% gave the same result within 3%. In the others the lowest resonance moved by up to 60%, or was found on only one grid.", "The pure crystal was relaxed in each method, at 0 K and with no thermal expansion. HSE06's was relaxed in r²SCAN with the hybrid's change in the forces and stress added, as found in a supercell of 64 atoms.", "Its harmonic force constants come from moving each atom by ±0.02 Å, in r²SCAN in a supercell of 216 atoms. HSE06's and PBEsol's are those, plus the method's own difference from r²SCAN in 64 atoms. Each supercell has one k-point, away from Γ, and a cutoff of 420 eV. The host's In has its d shell in the PAW core. The dipoles' long-range part has VASP's Born charges in PBEsol, and the electronic permittivity in r²SCAN from our DFT code. It's multiplied by 1.01 in HSE06 and 0.87 in PBEsol, as fitted to their distant force constants.", "Its third- and fourth-order constants were fitted to the forces in small, randomly shaken supercells, in r²SCAN and in PBEsol. HSE06 has no fit of its own. It takes r²SCAN's, with the third order multiplied by 1.04, the ratio of the two methods' cubic forces in one shaken supercell.", "The conductivity is the lattice's alone, with three-phonon, four-phonon and natural isotope scattering, and is a mean over directions unless one is named. Relaxation times were summed over a mesh of 29,791 wavevectors, except in the three lowest branches, which our own script summed over 6,000 distinct ones that crowd towards Γ. There the three- and four-phonon rates are interpolated, with the three-phonon ones near Γ calculated on meshes two and four times as fine. For longer waves than were calculated, both are taken to fall as the square of the frequency. What the full solution of the Boltzmann equation adds to the relaxation times' result was taken from a mesh of 9,261 wavevectors, and the tunnelling between branches was added."], "known_error": "This method missed our pass mark against measurements at 300 K. For 11 impurities that give few free carriers, r²SCAN's added thermal resistivity is typically off by a factor of 1.6, either way, where the mark was 1.5. The worst three are off by 2.5 to 3, and the conductivity itself typically by 22%. Of 21 pairs of their samples that differ clearly, 15 are in the right order. A twelfth impurity gave no result. It's much worse for dopants that give free carriers. For five in Si, 3C-SiC and GaN, the measured added resistivity is typically four times r²SCAN's, and can be far more, probably because the carriers' own scattering is left out. So these values aren't those of a crystal with that many free carriers. The change in the force constants is cut off beyond the nearest atoms, in every method alike. Against r²SCAN's own forces for a frozen sound wave, on ten dopants, that put the bonds' part of the scattering off by about 10% in the middle of the acoustic band, and by a typical factor of 1.5 (2.7 at worst) at the lowest frequencies tested, either way. Against published calculations of 12 defects, r²SCAN's added resistivity is within 40% for nine. For three shallow dopants it's about two to four times smaller than theirs, which we haven't explained."}, "results": {"r²SCAN": {"mean_conductivity_at_300_K_without_free_carriers_W_per_m_K": {"pure": 63.4, "1e17 per cm³": 62.0, "1e18 per cm³": 53.9, "1e19 per cm³": 34.1, "1e20 per cm³": 15.7, "1e21 per cm³": 5.27}, "defects_per_cm3_that_lower_it_by": {"a tenth": 5.6e+17, "half": 1.3e+19}, "with_1e20_defects_per_cm3": {"fall_at_300_K_percent": 75, "added_thermal_resistivity_at_300_K_m_K_per_kW": 48, "other_conductivities_W_per_m_K": {"at 200 K": {"pure": 114, "with_defects": 20.9}, "at 400 K": {"pure": 41.8, "with_defects": 12.8}, "at 600 K": {"pure": 23.1, "with_defects": 9.37}, "with boundaries that limit free paths to 20 nm, at 300 K": {"pure": 5.05, "with_defects": 3.12}, "with boundaries that limit free paths to 100 nm, at 300 K": {"pure": 14.2, "with_defects": 5.69}, "with boundaries that limit free paths to 1000 nm, at 300 K": {"pure": 36.9, "with_defects": 9.07}}, "below_which_half_of_the_heat_is_carried_by_relaxation_times_at_300_K": {"frequency_THz": {"pure": 1.5}, "free_path_nm": {"pure": 620}}, "mean_scattering_rates_of_phonons_at_300_K_per_ns": {"0.5 THz": {"by_the_defects": 0.44, "in_the_pure_crystal": 1.2}, "1 THz": {"by_the_defects": 12, "in_the_pure_crystal": 5.0}, "1.5 THz": {"by_the_defects": 110, "in_the_pure_crystal": 5.9}, "2 THz": {"by_the_defects": 100, "in_the_pure_crystal": 20}}}, "lowest_resonance": {"frequency_THz": 1.7}, "the_neighbours_of_the_empty_site": [{"to": "4 In", "distance_Å": 3.15}], "P's_neighbours_in_the_pure_crystal": [{"to": "4 In", "distance_Å": 2.58, "stretching_constant_eV_per_Å2": 5.6}]}, "HSE06": {"mean_conductivity_at_300_K_without_free_carriers_W_per_m_K": {"pure": 70.2, "1e17 per cm³": 68.8, "1e18 per cm³": 60.1, "1e19 per cm³": 37.6, "1e20 per cm³": 17.0, "1e21 per cm³": 5.59}, "defects_per_cm3_that_lower_it_by": {"a tenth": 6.1e+17, "half": 1.3e+19}, "with_1e20_defects_per_cm3": {"fall_at_300_K_percent": 76, "added_thermal_resistivity_at_300_K_m_K_per_kW": 44, "other_conductivities_W_per_m_K": {"at 200 K": {"pure": 124, "with_defects": 22.5}, "at 400 K": {"pure": 46.4, "with_defects": 13.9}, "at 600 K": {"pure": 26.5, "with_defects": 10.3}, "with boundaries that limit free paths to 20 nm, at 300 K": {"pure": 5.17, "with_defects": 3.19}, "with boundaries that limit free paths to 100 nm, at 300 K": {"pure": 14.8, "with_defects": 5.92}, "with boundaries that limit free paths to 1000 nm, at 300 K": {"pure": 39.8, "with_defects": 9.7}}, "below_which_half_of_the_heat_is_carried_by_relaxation_times_at_300_K": {"frequency_THz": {"pure": 1.6}, "free_path_nm": {"pure": 690}}, "mean_scattering_rates_of_phonons_at_300_K_per_ns": {"0.5 THz": {"by_the_defects": 0.38, "in_the_pure_crystal": 1.1}, "1 THz": {"by_the_defects": 9.6, "in_the_pure_crystal": 4.9}, "1.5 THz": {"by_the_defects": 86, "in_the_pure_crystal": 4.6}, "2 THz": {"by_the_defects": 110, "in_the_pure_crystal": 17}}}, "lowest_resonance": {"frequency_THz": 1.9}, "the_neighbours_of_the_empty_site": [{"to": "4 In", "distance_Å": 3.13}], "P's_neighbours_in_the_pure_crystal": [{"to": "4 In", "distance_Å": 2.56, "stretching_constant_eV_per_Å2": 5.8}]}, "PBEsol": {"mean_conductivity_at_300_K_without_free_carriers_W_per_m_K": {"pure": 52.4, "1e17 per cm³": 51.3, "1e18 per cm³": 45.0, "1e19 per cm³": 29.1, "1e20 per cm³": 13.9, "1e21 per cm³": 5.11}, "defects_per_cm3_that_lower_it_by": {"a tenth": 6.1e+17, "half": 1.5e+19}, "with_1e20_defects_per_cm3": {"fall_at_300_K_percent": 74, "added_thermal_resistivity_at_300_K_m_K_per_kW": 53, "other_conductivities_W_per_m_K": {"at 200 K": {"pure": 97.6, "with_defects": 18.8}, "at 400 K": {"pure": 34.2, "with_defects": 11.2}, "at 600 K": {"pure": 18.5, "with_defects": 8.01}, "with boundaries that limit free paths to 20 nm, at 300 K": {"pure": 4.65, "with_defects": 2.87}, "with boundaries that limit free paths to 100 nm, at 300 K": {"pure": 12.4, "with_defects": 5.01}, "with boundaries that limit free paths to 1000 nm, at 300 K": {"pure": 30.6, "with_defects": 7.79}}, "below_which_half_of_the_heat_is_carried_by_relaxation_times_at_300_K": {"frequency_THz": {"pure": 1.4}, "free_path_nm": {"pure": 630}}, "mean_scattering_rates_of_phonons_at_300_K_per_ns": {"0.5 THz": {"by_the_defects": 0.56, "in_the_pure_crystal": 1.5}, "1 THz": {"by_the_defects": 17, "in_the_pure_crystal": 4.5}, "1.5 THz": {"by_the_defects": 120, "in_the_pure_crystal": 9.6}, "2 THz": {"by_the_defects": 100, "in_the_pure_crystal": 27}}}, "lowest_resonance": {"frequency_THz": 1.6}, "the_neighbours_of_the_empty_site": [{"to": "4 In", "distance_Å": 3.13}], "P's_neighbours_in_the_pure_crystal": [{"to": "4 In", "distance_Å": 2.57, "stretching_constant_eV_per_Å2": 5.6}]}}, "agreement": "At 300 K, 1e20 of these defects per cm³ lower the mean conductivity by 75% in r²SCAN, 76% in HSE06 and 74% in PBEsol. So the methods agree closely on the added resistivity, whose largest value is 1.19 times the smallest. The lowest resonance is at 1.7 THz in r²SCAN, 1.9 THz in HSE06 and 1.6 THz in PBEsol.", "structure": {"host": {"cell_in_Å": {"r²SCAN": {"a": 5.947}, "HSE06": {"a": 5.922}, "PBEsol": {"a": 5.932}}, "sites_in_r²SCAN": [["In", "4a", 0.0, 0.0, 0.0], ["P", "4c", 0.25, 0.25, 0.25]], "starting_structure": "a measured one from the Crystallography Open Database"}, "nearby_atoms_in_r²SCAN_in_Å_from_the_empty_site_with_x_along_a_and_y_in_the_plane_of_a_and_b": [["In", -1.82, -1.82, -1.82], ["In", 1.82, 1.82, -1.82], ["In", 1.82, -1.82, 1.82], ["In", -1.82, 1.82, 1.82], ["P", 3.01, 3.01, 0.04], ["P", -3.01, -3.01, 0.04], ["P", -3.01, 0.04, -3.01], ["P", -0.04, 3.01, -3.01], ["P", 3.01, 0.04, 3.01], ["P", -0.04, -3.01, 3.01], ["P", 3.01, -3.01, -0.04], ["P", 0.04, -3.01, -3.01], ["P", 3.01, -0.04, -3.01], ["P", -3.01, 3.01, -0.04], ["P", -3.01, -0.04, 3.01], ["P", 0.04, 3.01, 3.01]]}, "notes": {"on all the methods": ["These values are for this defect alone, spread at random, with no clusters or precipitates. The higher concentrations may be far more than the crystal can dissolve.", "A charged defect comes with free carriers or with other defects that balance its charge, and their own scattering is left out, as is any heat that carriers conduct. For a shallow dopant, the free carriers can scatter more than the dopant does.", "The charge's pull on the ions is included only within the supercell. In 16 tests in r²SCAN, carrying it on to 11 Å by Coulomb's law typically raised the added resistivity by about 10% (from −4 to +21%), so it's probably a little low here, unless other charges screen that pull. The rates at the lowest frequencies typically rose by half, and at most nearly threefold, while some others fell. In 56 more tests it moved the lowest resonance by over 10% in about a tenth, and at most by a factor of two.", "Spin–orbit coupling is left out.", "In r²SCAN, the added resistivity at 1e20 per cm³ changes by 2.8% without the finest mesh of wavevectors, by relaxation times.", "The pure crystal's own force constants and scattering rates were calculated once beforehand, in 161 core-hours, which the runs below leave out.", "VASP prints its BRMIX warning once in a charged cell's first, rough run, since that starts from neutral atoms' density. That one is harmless."]}, "run_times": ["r²SCAN relaxation in VASP, 5 runs (63 to 215 atoms): 131 to 1,255 s each on 32 vCPUs (AMD EPYC, Intel Xeon).", "r²SCAN relaxation in VASP (63 atoms): 56 s on 16 vCPUs (AMD EPYC).", "r²SCAN force constants in VASP (63 atoms): 367 s on 16 vCPUs (AMD EPYC).", "the change in the force constants, and the supercell's stability, 4 runs: 1 to 2 s each on 4 vCPUs (AMD EPYC, Intel Xeon).", "r²SCAN force constants in VASP, 2 runs (215 atoms): 1,132 to 1,165 s each on 32 vCPUs (Intel Xeon).", "the T-matrix, and the Boltzmann equation in phono3py, 3 runs: 221 to 277 s each on 16 vCPUs (AMD EPYC, Intel Xeon).", "the scattering's phase shifts, for any resonances, 3 runs: 65 to 93 s each on 16 vCPUs (AMD EPYC, Intel Xeon).", "HSE06 relaxation in VASP (63 atoms): 535 s on 16 vCPUs (AMD EPYC).", "HSE06 force constants in VASP (63 atoms): 982 s on 16 vCPUs (Intel Xeon).", "PBEsol relaxation in VASP (63 atoms): 133 s on 16 vCPUs (AMD EPYC).", "PBEsol force constants in VASP (63 atoms): 252 s on 16 vCPUs (AMD EPYC)."]}